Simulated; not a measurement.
{"material": "amorphous SiO₂/largely crystalline HfO₂ with an oxide layer of 75% Zr and 25% Ce", "family": "dipole layers between amorphous silica and largely crystalline hafnia", "design": {"dopant": "Ce", "codopant": "Zr", "share": 75}, "added_cations_1e14_per_cm2": {"Ce": 1.81, "Zr": 5.44}, "method": "Learned potentials made this structure. NEP89 quenched the two films, and PET-MAD relaxed them, and then, with every mass set to 25 u, melted the middle of the stack at 5000 K, held it at 3200 K for 4.5 ps, cooled it to 1400 K in 9 ps and then to 100 K, and relaxed it. r²SCAN at 500 eV (PAW, Γ point, dipole correction) then relaxed it for up to 12 steps, towards 0.12 eV/Å. Atoms tagged 0 stayed where the potentials put them, and those tagged 2 moved as one body. The undoped stacks' and crystalline oxides' values were calculated beforehand in the DFT code, with the same PAW files. A threshold shift is the vacuum step of a blank, which is the same stack with a layer of HfO₂, less this stack's.", "check_against_measurements": "This method missed its check: for six elements, differences between mean shifts were 0.32 V off, where 0.25 was allowed and predicting no change gives 0.44. That supports a large change's direction, and not its size. The other quantities are unchecked. No measured shift was compared for Ce. No measured shift was compared for Zr.", "limits": "There is no silicon channel, gate metal or fixed charge, and the layer was put at the interface by hand. The potentials have no explicit long-range electrostatics. PET-MAD's energies favour large dipoles more than r²SCAN's do, so it probably exaggerates differences between layers. The slab's free faces can set its gap. The melt's height is fixed by an assumed volume for each oxide, which the added thickness mostly repeats.", "note": "This is one small glass. Its step scatters from glass to glass by 0.6 to 1.2 V, depending on the layer, so only the mean of many is a prediction. A state's shares are as the DFT code divides it among the atoms, and another division would give other shares.", "zero_of_the_shifts": "The blank only adds HfO₂ to HfO₂, which should shift nothing, yet its vacuum step lies 0.26 ± 0.05 V from that of the stack with no layer, for an unknown cause. So the zero of these shifts is unsure by about that much, and those from the blank were mostly more negative than the measured ones.", "threshold_shift_of_all_cells_V": {"mean": -0.289, "standard_error": 0.06, "cells": 124, "mean_from_the_stack_with_no_layer": -0.02}, "r2SCAN": {"vacuum_step_hafnia_less_silica_eV": 0.598, "slab_gap_eV": 0.763, "highest_filled_state_shares": {"O": 0.95, "Si": 0.0, "Hf": 0.05, "Zr": 0.0, "Ce": 0.0}, "lowest_empty_state_shares": {"O": 0.04, "Si": 0.0, "Hf": 0.0, "Zr": 0.0, "Ce": 0.96}, "threshold_shift_V": -1.372, "largest_force_left_eV_per_angstrom": 0.088, "dopants": {"Ce": {"effective_coordination_number": 3.33, "oxygen_bond_angstrom": 2.127, "share_of_its_oxygens_on_Si": 0.62, "share_of_its_oxygens_on_Hf": 0.38}, "Zr": {"effective_coordination_number": 5.1, "oxygen_bond_angstrom": 2.076, "share_of_its_oxygens_on_Si": 0.15, "share_of_its_oxygens_on_Hf": 0.65}}, "Si_O_Si_bridges": 41, "oxygens_on_one_Si": 14, "O_O_bonds": 0}, "structure_from_the_learned_potentials": {"cell_angstrom": [10.5, 10.5, 30.0], "elements": "O O O O O O Si O O O O Si O Si O O O O O O Si Si O O O Si O O Si Si O O Si O O O Si Si O O O Si O Si O Si O O O O O Si Si Si O O Si Si O Si O Si O Si O O O Si O O O Si O O O Hf O O O Hf Hf Hf O O O Hf Hf O O O O O O O O O O O Hf O O Hf O Hf O Hf O O Hf Hf O O Hf O O Hf Hf Hf O O O O O Hf Hf Hf O O O O O O Hf O O O Hf Hf O O Hf Hf O O Zr O O Ce O O O O O Zr O O Zr O O Zr Zr Ce O O O Zr O O", "tags": "100011010110110101000100011010111101001101001011100110001101101100100010121122221211212212122221111112212112212121122112222121111212211211122212111111111111111111111111", "positions_angstrom": [[8.681, 8.028, 9.632], [0.661, 9.747, 8.469], [6.392, 0.08, 6.204], [7.056, 6.276, 8.094], [0.628, 1.014, 10.417], [6.452, 4.682, 10.015], [3.548, 4.322, 8.716], [1.836, 2.005, 16.224], [1.014, 5.761, 5.846], [1.69, 9.183, 10.927], [7.927, 8.977, 13.595], [2.032, 4.522, 6.145], [5.149, 5.55, 12.077], [7.076, 8.432, 9.869], [0.21, 8.219, 6.351], [8.708, 1.953, 9.728], [8.786, 9.761, 7.194], [3.848, 5.441, 9.854], [6.623, 9.384, 8.619], [3.448, 2.837, 9.363], [7.683, 5.137, 9.025], [7.596, 10.118, 12.412], [4.848, 4.446, 7.747], [6.923, 8.059, 6.269], [3.56, 4.6, 5.493], [9.811, 6.813, 9.646], [8.483, 2.29, 16.471], [0.083, 6.417, 8.258], [1.514, 10.287, 9.767], [8.781, 2.547, 8.219], [3.75, 7.503, 16.939], [2.412, 7.189, 12.56], [8.585, 0.702, 16.806], [6.58, 0.66, 13.015], [0.452, 0.403, 6.091], [7.115, 6.387, 13.899], [10.4, 6.648, 6.648], [6.131, 1.59, 6.772], [2.653, 5.836, 14.864], [9.192, 5.046, 12.796], [1.228, 3.154, 5.696], [2.92, 7.286, 14.138], [7.602, 1.926, 7.331], [0.953, 1.858, 6.657], [0.54, 6.895, 10.657], [5.069, 4.354, 6.14], [8.815, 5.603, 10.084], [5.956, 7.254, 10.128], [9.615, 2.713, 11.994], [2.431, 1.623, 7.267], [10.278, 2.245, 7.711], [9.654, 1.457, 10.982], [10.303, 3.823, 13.015], [3.51, 1.493, 8.459], [5.62, 2.829, 5.82], [5.017, 1.381, 7.925], [7.678, 8.947, 15.234], [5.844, 6.746, 14.888], [8.871, 6.285, 6.161], [5.302, 5.83, 10.516], [4.552, 7.363, 14.102], [7.275, 6.494, 6.502], [5.036, 2.642, 15.985], [1.163, 7.896, 11.774], [2.263, 4.556, 7.757], [8.531, 4.134, 8.087], [6.946, 9.271, 11.215], [10.399, 9.663, 7.024], [6.222, 5.468, 5.748], [3.064, 0.186, 9.268], [6.953, 3.129, 14.383], [7.186, 9.444, 7.083], [0.446, 1.153, 20.904], [4.126, 10.259, 24.494], [5.034, 1.312, 20.374], [9.87, 6.29, 16.806], [9.363, 2.612, 22.493], [7.623, 7.819, 24.449], [7.629, 10.261, 24.497], [5.874, 3.86, 24.077], [5.956, 3.034, 20.444], [7.625, 1.201, 22.972], [7.964, 3.956, 20.375], [7.456, 9.105, 20.395], [4.124, 2.566, 24.444], [2.331, 7.593, 20.353], [4.129, 6.446, 22.971], [9.376, 0.082, 22.683], [6.316, 8.16, 15.717], [4.123, 5.009, 24.502], [0.5, 7.008, 20.876], [2.369, 2.606, 22.492], [0.629, 5.006, 24.507], [9.371, 7.86, 22.491], [5.878, 0.083, 22.68], [7.605, 1.444, 20.764], [10.342, 3.255, 14.506], [4.134, 6.921, 20.906], [2.533, 3.958, 19.694], [7.695, 6.594, 20.82], [2.586, 1.992, 19.056], [5.878, 9.111, 24.069], [5.872, 2.609, 22.489], [3.534, 1.976, 17.244], [7.624, 5.01, 24.506], [9.15, 6.92, 13.676], [8.971, 0.23, 11.785], [0.619, 2.564, 24.447], [9.373, 3.86, 24.081], [5.931, 7.616, 20.282], [5.877, 5.33, 22.687], [2.533, 9.462, 19.926], [7.626, 6.449, 22.977], [0.674, 4.753, 17.084], [0.628, 3.946, 20.364], [2.38, 9.108, 24.07], [0.63, 6.443, 22.974], [9.289, 8.093, 20.301], [10.098, 0.152, 16.413], [2.385, 7.855, 22.485], [7.618, 2.567, 24.45], [4.133, 7.816, 24.442], [9.377, 5.334, 22.694], [2.649, 5.868, 17.046], [4.126, 1.197, 22.969], [1.11, 9.26, 16.278], [5.99, 6.238, 18.878], [1.019, 7.471, 17.09], [4.249, 4.021, 20.601], [0.634, 7.814, 24.441], [6.405, 3.535, 18.397], [2.377, 5.328, 22.684], [9.377, 9.112, 24.074], [3.312, 4.026, 17.675], [5.045, 0.663, 17.819], [0.627, 10.255, 24.5], [7.677, 5.373, 19.015], [6.449, 0.16, 19.461], [2.512, 10.166, 17.291], [2.374, 0.08, 22.681], [0.625, 1.196, 22.974], [2.375, 3.859, 24.077], [5.393, 8.938, 18.868], [5.878, 7.858, 22.485], [6.72, 3.724, 16.412], [8.935, 8.009, 15.655], [1.236, 4.218, 12.386], [3.261, 4.178, 12.986], [7.58, 10.45, 15.728], [8.278, 5.012, 17.027], [3.304, 2.4, 13.827], [4.54, 0.021, 15.24], [10.425, 8.152, 12.763], [4.535, 9.378, 16.932], [10.316, 2.029, 18.464], [9.088, 6.873, 18.657], [1.244, 0.344, 19.306], [2.377, 5.982, 19.064], [5.248, 3.006, 12.443], [9.628, 2.684, 20.312], [5.198, 1.615, 14.204], [6.976, 4.12, 12.598], [2.142, 8.584, 14.739], [10.308, 6.074, 14.888], [10.373, 9.349, 19.214], [0.128, 2.851, 16.492], [5.64, 5.429, 15.776], [7.966, 0.325, 18.21]]}, "structure_after_r2SCAN": {"cell_angstrom": [10.5, 10.5, 30.0], "elements": "O O O O O O Si O O O O Si O Si O O O O O O Si Si O O O Si O O Si Si O O Si O O O Si Si O O O Si O Si O Si O O O O O Si Si Si O O Si Si O Si O Si O Si O O O Si O O O Si O O O Hf O O O Hf Hf Hf O O O Hf Hf O O O O O O O O O O O Hf O O Hf O Hf O Hf O O Hf Hf O O Hf O O Hf Hf Hf O O O O O Hf Hf Hf O O O O O O Hf O O O Hf Hf O O Hf Hf O O Zr O O Ce O O O O O Zr O O Zr O O Zr Zr Ce O O O Zr O O", "tags": "100011010110110101000100011010111101001101001011100110001101101100100010121122221211212212122221111112212112212121122112222121111212211211122212111111111111111111111111", "positions_angstrom": [[8.709, 8.031, 9.639], [0.661, 9.747, 8.469], [6.392, 0.08, 6.204], [7.056, 6.276, 8.094], [0.708, 1.083, 10.36], [6.458, 4.711, 10.03], [3.548, 4.322, 8.716], [2.202, 2.417, 16.337], [1.014, 5.761, 5.846], [1.753, 9.201, 10.882], [8.11, 9.146, 13.568], [2.032, 4.522, 6.145], [5.171, 5.658, 12.088], [7.112, 8.471, 9.89], [0.21, 8.219, 6.351], [8.761, 2.043, 9.76], [8.786, 9.761, 7.194], [3.875, 5.471, 9.823], [6.623, 9.384, 8.619], [3.448, 2.837, 9.363], [7.683, 5.137, 9.025], [7.726, 10.234, 12.376], [4.848, 4.446, 7.747], [6.923, 8.059, 6.269], [3.56, 4.6, 5.493], [9.84, 6.813, 9.668], [8.822, 2.564, 16.467], [0.083, 6.417, 8.258], [1.529, 10.305, 9.747], [8.781, 2.547, 8.219], [4.066, 7.87, 16.971], [2.555, 7.289, 12.553], [8.938, 0.966, 16.746], [6.758, 0.832, 12.956], [0.452, 0.403, 6.091], [7.305, 6.574, 13.814], [10.4, 6.648, 6.648], [6.131, 1.59, 6.772], [2.928, 6.101, 14.916], [9.411, 5.162, 12.825], [1.228, 3.154, 5.696], [3.153, 7.515, 14.1], [7.602, 1.926, 7.331], [0.953, 1.858, 6.657], [0.581, 6.916, 10.67], [5.069, 4.354, 6.14], [8.826, 5.603, 10.086], [5.999, 7.291, 10.147], [9.843, 2.807, 11.997], [2.431, 1.623, 7.267], [10.278, 2.245, 7.711], [9.771, 1.562, 10.974], [10.529, 3.934, 13.012], [3.51, 1.493, 8.459], [5.62, 2.829, 5.82], [5.017, 1.381, 7.925], [7.935, 9.171, 15.206], [6.074, 6.994, 14.849], [8.871, 6.285, 6.161], [5.31, 5.871, 10.522], [4.787, 7.59, 14.039], [7.275, 6.494, 6.502], [5.396, 2.927, 16.01], [1.275, 7.928, 11.756], [2.263, 4.556, 7.757], [8.531, 4.134, 8.087], [7.039, 9.353, 11.213], [10.399, 9.663, 7.024], [6.222, 5.468, 5.748], [3.064, 0.186, 9.268], [7.302, 3.346, 14.38], [7.186, 9.444, 7.083], [0.919, 1.526, 20.947], [4.633, 10.66, 24.552], [5.511, 1.68, 20.456], [10.236, 6.632, 16.818], [9.869, 3.013, 22.551], [8.129, 8.22, 24.507], [8.135, 10.663, 24.555], [6.38, 4.261, 24.135], [6.41, 3.407, 20.513], [8.132, 1.602, 23.03], [8.41, 4.326, 20.402], [7.936, 9.47, 20.434], [4.63, 2.967, 24.502], [2.818, 7.986, 20.429], [4.635, 6.847, 23.029], [9.882, 0.483, 22.741], [6.578, 8.383, 15.68], [4.63, 5.41, 24.56], [0.991, 7.394, 20.928], [2.875, 3.007, 22.55], [1.135, 5.407, 24.565], [9.877, 8.261, 22.549], [6.384, 0.484, 22.738], [8.1, 1.816, 20.769], [10.677, 3.43, 14.515], [4.618, 7.306, 20.956], [2.976, 4.336, 19.788], [8.181, 6.957, 20.86], [3.003, 2.372, 19.159], [6.385, 9.512, 24.127], [6.378, 3.01, 22.547], [3.91, 2.357, 17.358], [8.13, 5.412, 24.564], [9.366, 7.053, 13.716], [9.104, 0.316, 11.742], [1.125, 2.965, 24.505], [9.879, 4.262, 24.139], [6.416, 7.979, 20.351], [6.384, 5.731, 22.745], [3.003, 9.837, 19.931], [8.132, 6.85, 23.035], [1.045, 5.112, 17.126], [1.064, 4.323, 20.408], [2.886, 9.509, 24.128], [1.136, 6.844, 23.032], [9.765, 8.422, 20.359], [10.454, 0.428, 16.367], [2.891, 8.256, 22.543], [8.125, 2.969, 24.508], [4.639, 8.218, 24.5], [9.883, 5.735, 22.752], [2.999, 6.219, 17.137], [4.632, 1.598, 23.027], [1.522, 9.615, 16.246], [6.446, 6.606, 18.93], [1.365, 7.839, 17.045], [4.72, 4.404, 20.646], [1.14, 8.215, 24.499], [6.807, 3.864, 18.421], [2.884, 5.729, 22.742], [9.883, 9.514, 24.132], [3.711, 4.398, 17.743], [5.397, 1.025, 17.906], [1.133, 10.656, 24.558], [8.119, 5.733, 19.046], [6.922, 0.52, 19.525], [2.881, 10.524, 17.305], [2.88, 0.481, 22.739], [1.131, 1.597, 23.032], [2.881, 4.261, 24.135], [5.854, 9.289, 18.932], [6.385, 8.26, 22.543], [7.088, 4.013, 16.462], [9.169, 8.206, 15.624], [1.473, 4.329, 12.381], [3.406, 4.32, 13.234], [7.929, 10.688, 15.68], [8.638, 5.343, 17.023], [3.552, 2.504, 13.958], [4.944, 0.226, 15.318], [10.568, 8.269, 12.744], [4.902, 9.708, 17.083], [10.701, 2.389, 18.49], [9.541, 7.202, 18.686], [1.667, 0.689, 19.354], [2.802, 6.362, 19.135], [5.444, 3.224, 12.605], [10.073, 3.045, 20.381], [5.519, 1.806, 14.285], [7.147, 4.357, 12.647], [2.421, 8.853, 14.65], [10.589, 6.265, 14.888], [10.8, 9.714, 19.27], [0.468, 3.203, 16.57], [5.91, 5.676, 15.747], [8.339, 0.588, 18.158]]}, "run_times": ["melt and quench of 2 cells with the learned potential PET-MAD, 64 runs (168 atoms): 2,177 to 7,781 s each on 4 vCPUs (AMD EPYC, Intel Xeon).", "r²SCAN relaxation, 128 runs (168 atoms): 385 to 3,536 s each on 16 vCPUs (AMD EPYC, Intel Xeon).", "HSE06 single point, 4 runs (168 atoms): 550 to 2,776 s each on 16 vCPUs (AMD EPYC, Intel Xeon)."]}